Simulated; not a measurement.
{"material": "amorphous In₈₁Ge₁₉ oxide", "nominal_atomic_percent": {"Ge": 7.32, "In": 31.21, "O": 61.46}, "how_its_cells_were_made": "The learned potential PET-MAD-S 1.6 cooled 6 melts of about 102 atoms (starting temperature 3000 to 3500 K) at 67 to 77 K/ps, with its pressure corrected to DFT's, to 45% of their starting temperature, and then to 300 K in a few ps. VASP, in r²SCAN+rVV10 without spin, then relaxed each glass's atoms and volume at 0 K. Springs kept the hot anions from pairing. So fast a quench leaves more disorder than a real glass has, and the composition may really crystallise or unmix.", "cells": 6, "density": {"method": "The volume that VASP's r²SCAN+rVV10 gave after the learned potential's quench.", "known_error": "It was 4% from the measured density (root mean square) in 45 oxide glasses and dense films.", "g_per_cm3": 6.57}, "thermal_conductivity": {"method": "Calculated by the harmonic theory of Allen and Feldman, in r²SCAN+rVV10 without spin, by our plane-wave PAW DFT code. That relaxed each cell's atoms again at its volume, to 0.003 eV/Å, and found its force constants by perturbation theory, at 500 eV and Γ. They were interpolated to 4×4×4 wavevectors, with the long-ranged forces of the Born charges. A mode's diffusivity sums its couplings to the others by the heat flux, and we gave that sum's delta function a Gaussian's standard deviation of 0.97 to 1 meV, which is four spacings of the lower half of the modes. The modes have Bose–Einstein statistics, and the structure is frozen at every temperature. Anharmonicity, the long free paths of sound waves, any electrons' heat and a film's interfaces are left out.", "known_error": "It usually reads low, and it failed its check on films. For about 55 bulk oxide glasses at room temperature, it gave a median 0.8 of the measured value, and 0.65 to 1.1 for eight in ten. About a quarter of those were measured as diffusivities, which we multiplied by our own heat capacities. For 19 oxide and nitride films the median was 0.8 too, but that range was 0.5 to 1.6, and it predicted the changes between one laboratory's films no better than assuming none. In–Zn and In–Ga–Zn oxides read 0.45 to 0.75, and no oxide of Hf or Zr could be checked. Other temperatures are nearly unchecked, and the cold values can be much lower still, as Si₃N₄'s was at 100 K.", "numerical_tests": "In tests on three to fourteen oxide cells each, other k-points, a higher cutoff or HSE06 moved the value at 300 K by under 2%. Twice the atoms moved Al₂O₃'s by 2%, and SiO₂'s by −1 ± 8%. VASP's force constants, with our own sum, agreed within 3% in two cells.", "cautions": ["Some of these results are doubtful; see the notes after them."], "at_300_k_w_per_m_k": 0.762, "its_standard_error_over_the_cells": 0.01, "by_cell_at_300_k_w_per_m_k": {"1": 0.718, "2": 0.751, "3": 0.806, "4": 0.734, "5": 0.791, "6": 0.773}, "thermal_diffusivity_at_300_k_mm2_per_s": 0.306, "by_temperature_w_per_m_k": {"100 K": 0.434, "150 K": 0.568, "200 K": 0.659, "250 K": 0.72, "300 K": 0.762, "400 K": 0.812, "500 K": 0.839, "600 K": 0.855}, "notes_on_the_results": {"cautions": ["In cell 4, some interpolated modes away from Γ are imaginary, and are left out."]}}, "minimum_thermal_conductivity": {"method": "Cahill and Pohl's formula, for comparison, with the speeds of sound from Voigt's averages of VASP's r²SCAN+rVV10 elastic constants. For those a learned potential proposed how the ions follow a strain.", "known_error": "For about 75 oxides and nitrides, the value at 300 K was a median 1.0 times the measured one, and 0.7 to 1.6 for eight in ten. Such cells' Young's moduli average about a fifth under the measured ones, so the speeds are probably a tenth low.", "longitudinal_and_transverse_speeds_km_per_s": [4.88, 2.43], "at_300_k_w_per_m_k": 0.89, "at_high_temperature_w_per_m_k": 0.98}, "thermodynamics": {"method": "Our harmonic sums over the same r²SCAN+rVV10 modes of our DFT code, at constant volume.", "known_error": "They weren't checked against measurements. They leave out anharmonicity, expansion, the glass transition and the configurational entropy.", "heat_capacity_j_per_g_k": {"100 K": 0.17, "150 K": 0.247, "200 K": 0.305, "250 K": 0.348, "300 K": 0.379, "400 K": 0.419, "500 K": 0.441, "600 K": 0.454}, "vibrational_entropy_at_300_k_j_per_k_and_mole_of_atoms": 21.6, "zero_point_energy_mev_per_atom": 64.0}, "vibrations": {"method": "Our sums over the same harmonic r²SCAN+rVV10 modes and Allen–Feldman diffusivities of our DFT code, with the cells pooled. A participation ratio is 1 where all atoms share a mode's energy equally.", "known_error": "They weren't checked against measurements. In four cells of various glasses, VASP's wavenumbers agreed within about 5 cm⁻¹ (root mean square). So small a cell describes the lowest band poorly, and overstates a localised mode's participation ratio.", "columns": ["per cent of the modes", "their mean diffusivity in mm²/s", "per cent of the conductivity at 300 K", "their mean participation ratio at Γ", "per cent of the infrared intensity at Γ, by the Born charges of every cell"], "by_wavenumber_per_cm": {"0 to 50": [2.1, 0.794, 6.9, 0.15, 0.4], "50 to 100": [9.0, 0.466, 17.5, 0.27, 1.3], "100 to 150": [11.7, 0.402, 19.2, 0.31, 2.3], "150 to 200": [9.8, 0.368, 14.4, 0.37, 4.8], "200 to 250": [8.8, 0.259, 8.8, 0.38, 5.3], "250 to 300": [7.3, 0.185, 4.9, 0.34, 7.9], "300 to 350": [6.6, 0.215, 4.9, 0.31, 9.1], "350 to 400": [6.5, 0.256, 5.4, 0.27, 13.5], "400 to 450": [6.5, 0.268, 5.3, 0.28, 16.1], "450 to 500": [6.5, 0.266, 4.8, 0.27, 11.0], "500 to 550": [5.9, 0.231, 3.5, 0.23, 6.6], "550 to 600": [5.1, 0.183, 2.2, 0.18, 4.7], "600 to 650": [3.8, 0.112, 0.9, 0.1, 3.1], "650 to 700": [3.1, 0.098, 0.6, 0.09, 3.5], "700 to 750": [3.0, 0.078, 0.4, 0.07, 4.5], "750 to 800": [2.5, 0.06, 0.2, 0.06, 3.3], "800 to 850": [1.5, 0.033, 0.1, 0.03, 2.0], "850 to 900": [0.3, 0.009, 0.0, 0.02, 0.3]}}, "dielectric_response": {"method": "Perturbation theory in r²SCAN+rVV10 by our DFT code, on a shifted 2×2×2 mesh, with the ions' part from the harmonic modes at Γ. One soft mode can dominate that part in a cell, so these are medians over every cell.", "known_error": "These weren't themselves checked against measurements. In 356 oxide cells both constants were a median 2% above those of a method in VASP, whose static constant erred by about 25% against measured oxides. That one was 1.6 to 1.8 times too high for five of nine films with much La or Zr, and only 0.4 to 0.6 of the four highest measured constants, those of Nb₂O₅, SrTa₂O₆, LaLuO₃ and a bismuth borate.", "electronic_dielectric_constant": 4.29, "static_dielectric_constant": 16.2, "mean_born_charges_e": {"Ge": 3.44, "In": 3.31, "O": -2.09}}, "run_times": ["r²SCAN+rVV10 relaxation, perturbation theory with a field and Allen–Feldman sums in our DFT code, 6 runs (101 to 104 atoms): 635 to 997 s each on 16 vCPUs (AMD EPYC)."]}